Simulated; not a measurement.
{"series": "Wet etching of TiF₃–OTi(OH)₃, with 3 further water molecules", "what_changes": "the etchant", "about": "These values are gathered from the members' own records, and the series may have further members that aren't given here. A pair of members is compared in the methods that have both. The methods disagree on it if two put it in opposite orders, each by more than any stated margin, and it's otherwise too close to tell if one is within that margin. Signs are counted likewise. A percentage is null where the mean size is within the margin. Agreement between methods doesn't show that they're right.", "quantities": [{"quantity": "the free-energy barrier at 25 °C, in kJ/mol, as the largest rise from the separate reactants, their complex or an intermediate", "methods_and_checks": ["Each cluster is a free molecule, whose name gives the bond that breaks after a dash, or as atoms 1 and 2 of its SMILES, and one step's rate isn't a film's etch rate. The functionals' values are def2-TZVPD single points by PySCF 2.15.1, in SMD water unless another continuum is named, on B3LYP-D4's structures, which a learned potential proposed, and with B3LYP-D4's vibrations. Any CCSD(T) is Psi4 1.11's DLPNO, with MP2's correction to the basis limit and ωB97M-V's solvation. The separate reactants are the cluster alone, and the etchant with its waters, each at 1 mol/L but for water, which is pure. Every method's barrier is along the path whose top is the lowest found by ωB97M-V, though it may start from a minimum beside that path, and every method's highest free energy is on that same path, which needn't be the lowest by the other methods. These calculations missed their check against measurements. ωB97M-V's barriers are 13 kJ/mol (17%) off on average for molecules in water, and order 49 of 53 clearly different pairs rightly, but its differences are about as far off as the measured ones are large. Against films' etch rates it's 27 kJ/mol (30%) off for Si, Ge and their compounds, and 44 (54%) too low for metals' oxides. It orders only 24 of 35 clear pairs of films rightly, and wrongly makes nitride faster than silica in dilute HF, and Ge slower than Si in H₂O₂.", "A metal starts with at most four neighbours here, fewer than it has in many solids, and so may react far more easily than its film. Its levels include its uptake of water, which is taken to be fast, so they aren't like for like with a nonmetal's. It can take up only the case's own few waters, which it shares with any second metal, so it may still have too few.", {"for": ["OH⁻", "H₃O⁺ (hydrolysis)"], "about": "Water's own path also runs in such a bath, so a barrier above water's doesn't mean that this etchant slows the step."}, {"for": ["HF with H₃O⁺", "HCl"], "about": "The etchant's parts start together, and the cost of bringing them together from a dilute bath is left out."}], "members": [{"member": "water", "note": "Hydrolysis.", "ωB97M-V": 48.5, "PBE0-D3(BJ)": 46.1, "r²SCAN-D4": 47.3, "LC-ωPBE-D3(BJ)": 47.4, "ωB97M-V in C-PCM": 53.2}, {"member": "OH⁻", "note": "Hydrolysis. Its record lists a doubt.", "ωB97M-V": 28.0, "PBE0-D3(BJ)": 31.7, "r²SCAN-D4": 30.4, "LC-ωPBE-D3(BJ)": 28.7, "ωB97M-V in C-PCM": 41.1}, {"member": "H₃O⁺ (hydrolysis)", "note": "Hydrolysis.", "ωB97M-V": 53.2, "PBE0-D3(BJ)": 51.9, "r²SCAN-D4": 62.0, "LC-ωPBE-D3(BJ)": 43.4, "ωB97M-V in C-PCM": 72.1}, {"member": "HF", "note": "Binding first.", "ωB97M-V": 54.6, "PBE0-D3(BJ)": 49.9, "r²SCAN-D4": 52.7, "LC-ωPBE-D3(BJ)": 50.3, "ωB97M-V in C-PCM": 51.2}, {"member": "F⁻", "note": "Binding first.", "ωB97M-V": 60.6, "PBE0-D3(BJ)": 36.8, "r²SCAN-D4": 48.9, "LC-ωPBE-D3(BJ)": 48.0, "ωB97M-V in C-PCM": 64.4}, {"member": "HF₂⁻", "note": "Binding first.", "ωB97M-V": 70.2, "PBE0-D3(BJ)": 47.1, "r²SCAN-D4": 61.5, "LC-ωPBE-D3(BJ)": 59.0, "ωB97M-V in C-PCM": 69.4}, {"member": "HF with H₃O⁺", "note": "Binding first. Its zero leaves out the coming together of HF and H₃O⁺ from a dilute bath, whose free energy is +21 kJ/mol by ωB97M-V at 1 mol/L, from three waters round each.", "ωB97M-V": 49.9, "PBE0-D3(BJ)": 49.3, "r²SCAN-D4": 57.8, "LC-ωPBE-D3(BJ)": 42.8, "ωB97M-V in C-PCM": 57.8}, {"member": "H₃PO₄", "note": "Binding first.", "ωB97M-V": 50.3, "PBE0-D3(BJ)": 46.9, "r²SCAN-D4": 45.6, "LC-ωPBE-D3(BJ)": 49.0, "ωB97M-V in C-PCM": 52.3}, {"member": "HCl", "note": "Binding first. Its zero leaves out the coming together of Cl⁻ and H₃O⁺ from a dilute bath, whose free energy is +22 kJ/mol by ωB97M-V at 1 mol/L, from three waters round each. Its record lists a doubt.", "ωB97M-V": 62.8, "PBE0-D3(BJ)": 58.0, "r²SCAN-D4": 57.5, "LC-ωPBE-D3(BJ)": 62.1, "ωB97M-V in C-PCM": 64.8}], "agreement": {"margin": 4.0, "all methods": {"on_each_member's_sign": {"agree": 9, "disagree": 0}, "on_each_pair's_order": {"agree": 12, "disagree": 13, "too_close_to_tell": 11}}, "PBE0-D3(BJ) against ωB97M-V": {"on_each_member's_sign": {"agree": 9, "disagree": 0}, "on_each_pair's_order": {"agree": 15, "disagree": 7, "too_close_to_tell": 14}, "mean_difference": -6.71, "mean_absolute_difference_as_percent_of_the_mean_size": 14.2, "mean_absolute_difference_in_changes_between_members_as_percent_of_their_mean_size": 78.7}, "r²SCAN-D4 against ωB97M-V": {"on_each_member's_sign": {"agree": 9, "disagree": 0}, "on_each_pair's_order": {"agree": 18, "disagree": 4, "too_close_to_tell": 14}, "mean_difference": -1.6, "mean_absolute_difference_as_percent_of_the_mean_size": 11.0, "mean_absolute_difference_in_changes_between_members_as_percent_of_their_mean_size": 63.5}, "LC-ωPBE-D3(BJ) against ωB97M-V": {"on_each_member's_sign": {"agree": 9, "disagree": 0}, "on_each_pair's_order": {"agree": 22, "disagree": 0, "too_close_to_tell": 14}, "mean_difference": -5.27, "mean_absolute_difference_as_percent_of_the_mean_size": 10.2, "mean_absolute_difference_in_changes_between_members_as_percent_of_their_mean_size": 45.5}, "ωB97M-V in C-PCM against ωB97M-V": {"on_each_member's_sign": {"agree": 9, "disagree": 0}, "on_each_pair's_order": {"agree": 23, "disagree": 3, "too_close_to_tell": 10}, "mean_difference": 5.36, "mean_absolute_difference_as_percent_of_the_mean_size": 11.8, "mean_absolute_difference_in_changes_between_members_as_percent_of_their_mean_size": 61.2}}}, {"quantity": "the path's highest free energy above the separate reactants at 25 °C, in kJ/mol", "methods_and_checks": ["Each cluster is a free molecule, whose name gives the bond that breaks after a dash, or as atoms 1 and 2 of its SMILES, and one step's rate isn't a film's etch rate. The functionals' values are def2-TZVPD single points by PySCF 2.15.1, in SMD water unless another continuum is named, on B3LYP-D4's structures, which a learned potential proposed, and with B3LYP-D4's vibrations. Any CCSD(T) is Psi4 1.11's DLPNO, with MP2's correction to the basis limit and ωB97M-V's solvation. The separate reactants are the cluster alone, and the etchant with its waters, each at 1 mol/L but for water, which is pure. Every method's barrier is along the path whose top is the lowest found by ωB97M-V, though it may start from a minimum beside that path, and every method's highest free energy is on that same path, which needn't be the lowest by the other methods. These calculations missed their check against measurements. ωB97M-V's barriers are 13 kJ/mol (17%) off on average for molecules in water, and order 49 of 53 clearly different pairs rightly, but its differences are about as far off as the measured ones are large. Against films' etch rates it's 27 kJ/mol (30%) off for Si, Ge and their compounds, and 44 (54%) too low for metals' oxides. It orders only 24 of 35 clear pairs of films rightly, and wrongly makes nitride faster than silica in dilute HF, and Ge slower than Si in H₂O₂.", "A metal starts with at most four neighbours here, fewer than it has in many solids, and so may react far more easily than its film. Its levels include its uptake of water, which is taken to be fast, so they aren't like for like with a nonmetal's. It can take up only the case's own few waters, which it shares with any second metal, so it may still have too few.", {"for": ["OH⁻", "H₃O⁺ (hydrolysis)"], "about": "Water's own path also runs in such a bath, so a barrier above water's doesn't mean that this etchant slows the step."}, {"for": ["HF with H₃O⁺", "HCl"], "about": "The etchant's parts start together, and the cost of bringing them together from a dilute bath is left out."}], "members": [{"member": "water", "ωB97M-V": -4.7, "PBE0-D3(BJ)": 17.7, "r²SCAN-D4": -6.0, "LC-ωPBE-D3(BJ)": 9.2, "ωB97M-V in C-PCM": -13.6}, {"member": "OH⁻", "ωB97M-V": -64.6, "PBE0-D3(BJ)": -46.4, "r²SCAN-D4": -58.9, "LC-ωPBE-D3(BJ)": -52.8, "ωB97M-V in C-PCM": -72.8}, {"member": "H₃O⁺ (hydrolysis)", "ωB97M-V": 0.9, "PBE0-D3(BJ)": 28.1, "r²SCAN-D4": 15.6, "LC-ωPBE-D3(BJ)": 9.6, "ωB97M-V in C-PCM": 7.0}, {"member": "HF", "ωB97M-V": -6.9, "PBE0-D3(BJ)": 10.9, "r²SCAN-D4": -12.0, "LC-ωPBE-D3(BJ)": 5.1, "ωB97M-V in C-PCM": -18.1}, {"member": "F⁻", "ωB97M-V": -14.1, "PBE0-D3(BJ)": -2.3, "r²SCAN-D4": -27.3, "LC-ωPBE-D3(BJ)": 1.3, "ωB97M-V in C-PCM": -32.7}, {"member": "HF₂⁻", "ωB97M-V": -14.3, "PBE0-D3(BJ)": 1.9, "r²SCAN-D4": -25.7, "LC-ωPBE-D3(BJ)": 1.0, "ωB97M-V in C-PCM": -38.9}, {"member": "HF with H₃O⁺", "ωB97M-V": -29.9, "PBE0-D3(BJ)": -4.9, "r²SCAN-D4": -21.5, "LC-ωPBE-D3(BJ)": -14.0, "ωB97M-V in C-PCM": -38.0}, {"member": "H₃PO₄", "ωB97M-V": -14.1, "PBE0-D3(BJ)": 4.3, "r²SCAN-D4": -18.1, "LC-ωPBE-D3(BJ)": -3.9, "ωB97M-V in C-PCM": -22.9}, {"member": "HCl", "ωB97M-V": -3.7, "PBE0-D3(BJ)": 20.5, "r²SCAN-D4": 0.3, "LC-ωPBE-D3(BJ)": 11.5, "ωB97M-V in C-PCM": -13.5}], "agreement": {"margin": 4.0, "all methods": {"on_each_member's_sign": {"agree": 2, "disagree": 4, "too_close_to_tell": 3}, "on_each_pair's_order": {"agree": 24, "disagree": 5, "too_close_to_tell": 7}}, "PBE0-D3(BJ) against ωB97M-V": {"on_each_member's_sign": {"agree": 2, "disagree": 3, "too_close_to_tell": 4}, "on_each_pair's_order": {"agree": 29, "disagree": 0, "too_close_to_tell": 7}, "mean_difference": 20.1, "mean_absolute_difference_as_percent_of_the_mean_size": 118.3, "mean_absolute_difference_in_changes_between_members_as_percent_of_their_mean_size": 28.6}, "r²SCAN-D4 against ωB97M-V": {"on_each_member's_sign": {"agree": 7, "disagree": 0, "too_close_to_tell": 2}, "on_each_pair's_order": {"agree": 27, "disagree": 2, "too_close_to_tell": 7}, "mean_difference": -0.244, "mean_absolute_difference_as_percent_of_the_mean_size": 44.3, "mean_absolute_difference_in_changes_between_members_as_percent_of_their_mean_size": 54.7}, "LC-ωPBE-D3(BJ) against ωB97M-V": {"on_each_member's_sign": {"agree": 2, "disagree": 2, "too_close_to_tell": 5}, "on_each_pair's_order": {"agree": 27, "disagree": 0, "too_close_to_tell": 9}, "mean_difference": 13.2, "mean_absolute_difference_as_percent_of_the_mean_size": 77.3, "mean_absolute_difference_in_changes_between_members_as_percent_of_their_mean_size": 14.9}, "ωB97M-V in C-PCM against ωB97M-V": {"on_each_member's_sign": {"agree": 7, "disagree": 0, "too_close_to_tell": 2}, "on_each_pair's_order": {"agree": 29, "disagree": 0, "too_close_to_tell": 7}, "mean_difference": -10.2, "mean_absolute_difference_as_percent_of_the_mean_size": 68.1, "mean_absolute_difference_in_changes_between_members_as_percent_of_their_mean_size": 44.0}}}, {"quantity": "the free energy of the whole reaction with the neutral reagent, between separate molecules with no explicit water at 25 °C, in kJ/mol", "methods_and_checks": ["Each cluster is a free molecule, whose name gives the bond that breaks after a dash, or as atoms 1 and 2 of its SMILES, and one step's rate isn't a film's etch rate. The functionals' values are def2-TZVPD single points by PySCF 2.15.1, in SMD water unless another continuum is named, on B3LYP-D4's structures, which a learned potential proposed, and with B3LYP-D4's vibrations. Any CCSD(T) is Psi4 1.11's DLPNO, with MP2's correction to the basis limit and ωB97M-V's solvation. The separate reactants are the cluster alone, and the etchant with its waters, each at 1 mol/L but for water, which is pure.", "Against eight measured equilibria, ωB97M-V's net reactions are 28 kJ/mol (109%) too favourable for the four in which HF replaces a borate's OH, and 6 (47%) off on average for the rest.", {"for": ["HF"], "about": "Against the NBS tables (Wagman et al., J. Phys. Chem. Ref. Data 11, Suppl. 2, 1982), ωB97M-V in SMD hydrates a lone HF 14 kJ/mol (43%) too weakly, and a water 4 kJ/mol (16%) too strongly, which by itself makes the side with HF too high."}], "members": [{"member": "water", "ωB97M-V": 13.9, "PBE0-D3(BJ)": 16.8, "r²SCAN-D4": 15.3, "LC-ωPBE-D3(BJ)": 16.0, "CCSD(T)": 23.9, "ωB97M-V in C-PCM": 13.5}, {"member": "HF", "ωB97M-V": -12.5, "PBE0-D3(BJ)": -8.9, "r²SCAN-D4": -14.8, "LC-ωPBE-D3(BJ)": -13.9, "CCSD(T)": 2.0, "ωB97M-V in C-PCM": -6.7}, {"member": "H₃PO₄", "ωB97M-V": 25.0, "PBE0-D3(BJ)": 24.8, "r²SCAN-D4": 25.1, "LC-ωPBE-D3(BJ)": 23.7, "CCSD(T)": 33.1, "ωB97M-V in C-PCM": 30.0}, {"member": "HCl", "ωB97M-V": 15.8, "PBE0-D3(BJ)": 12.9, "r²SCAN-D4": 10.8, "LC-ωPBE-D3(BJ)": 20.9, "CCSD(T)": 20.5, "ωB97M-V in C-PCM": 19.0}], "agreement": {"margin": 4.0, "all methods": {"on_each_member's_sign": {"agree": 3, "disagree": 0, "too_close_to_tell": 1}, "on_each_pair's_order": {"agree": 4, "disagree": 1, "too_close_to_tell": 1}}, "PBE0-D3(BJ) against ωB97M-V": {"on_each_member's_sign": {"agree": 4, "disagree": 0}, "on_each_pair's_order": {"agree": 5, "disagree": 0, "too_close_to_tell": 1}, "mean_difference": 0.85, "mean_absolute_difference_as_percent_of_the_mean_size": 14.3, "mean_absolute_difference_in_changes_between_members_as_percent_of_their_mean_size": 19.8}, "r²SCAN-D4 against ωB97M-V": {"on_each_member's_sign": {"agree": 4, "disagree": 0}, "on_each_pair's_order": {"agree": 5, "disagree": 0, "too_close_to_tell": 1}, "mean_difference": -1.45, "mean_absolute_difference_as_percent_of_the_mean_size": 13.1, "mean_absolute_difference_in_changes_between_members_as_percent_of_their_mean_size": 18.9}, "LC-ωPBE-D3(BJ) against ωB97M-V": {"on_each_member's_sign": {"agree": 4, "disagree": 0}, "on_each_pair's_order": {"agree": 4, "disagree": 0, "too_close_to_tell": 2}, "mean_difference": 1.12, "mean_absolute_difference_as_percent_of_the_mean_size": 14.7, "mean_absolute_difference_in_changes_between_members_as_percent_of_their_mean_size": 20.0}, "CCSD(T) against ωB97M-V": {"on_each_member's_sign": {"agree": 3, "disagree": 0, "too_close_to_tell": 1}, "on_each_pair's_order": {"agree": 5, "disagree": 0, "too_close_to_tell": 1}, "mean_difference": 9.32, "mean_absolute_difference_as_percent_of_the_mean_size": 55.5, "mean_absolute_difference_in_changes_between_members_as_percent_of_their_mean_size": 27.4}, "ωB97M-V in C-PCM against ωB97M-V": {"on_each_member's_sign": {"agree": 4, "disagree": 0}, "on_each_pair's_order": {"agree": 5, "disagree": 0, "too_close_to_tell": 1}, "mean_difference": 3.4, "mean_absolute_difference_as_percent_of_the_mean_size": 21.4, "mean_absolute_difference_in_changes_between_members_as_percent_of_their_mean_size": 17.8}}}]}